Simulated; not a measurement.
{"formula": "C12H6N2O4Pb", "space_group": "Pmn2_1", "property": "dielectric response", "method": {"name": "r²SCAN perturbation theory for the field, and r²SCAN+rVV10 finite displacements for the vibrations, at 0 K", "program": "dft", "known_error": "In our tests of r²SCAN on salts of Pb or Bi, without spin–orbit coupling, the static permittivity was typically 17% from the measured one and up to 68% (12 crystals), and no electronic permittivity under 10 was compared with a measurement, but no tested crystal was molecular or hydrogen-bonded."}, "notes": ["Harmonic stretches of bonds to H lie several per cent above the real ones.", "r²SCAN can greatly overstate the polar distortion of a salt of Pb or Bi, and the frequencies and the static permittivity may then be well off.", "Any group that turns in the real crystal, and would add to the static permittivity, is held here in one orientation.", "The indices and the reflectance, at normal incidence, hold well below the gap and above the vibrations, and the polarisability is by Clausius and Mossotti's relation. A single permittivity is a mean over directions, and the single index and the reflectance follow from the mean electronic permittivity. The principal indices are listed lowest first, and the birefringence is their spread.", "Tensors have x along a and y in the plane of a and b, and a Born tensor is that of the atom at its site's listed position, with a row for each direction of the field. An element's sites are numbered in the structure's order.", "The listed frequencies are harmonic, at Γ and transverse, with each degenerate set given once. Stability away from Γ wasn't calculated.", "The static permittivity is for a cell that keeps its shape, so it leaves out any part from a piezoelectric strain.", "The remaining notes are on the crystal's structure and ground state.", "The gap in r²SCAN+rVV10 is typically 20 to 30% too narrow, by our tests."], "caution": "Some of these results are doubtful; see the notes after them.", "values": {"static_permittivity": 7.1, "electronic_permittivity": 3.71, "ionic_permittivity": 3.4, "refractive_index": 1.93, "principal_refractive_indices": [1.647, 1.823, 2.256], "birefringence": 0.609, "reflectance_below_the_gap": 0.1, "electronic_polarisability_Å3_per_formula_unit": 29.1, "static_permittivity_tensor": [[8.09, 0, 0], [0, 6.71, 0], [0, 0, 6.51]], "electronic_permittivity_tensor": [[5.09, 0, 0], [0, 2.71, 0], [0, 0, 3.32]], "born_charges_e": [{"site": "Pb", "mean": 3.37, "tensor": [[4.05, 0, 0], [0, 3.08, -0.51], [0, -0.26, 2.97]]}, {"site": "C1", "mean": 0.39, "tensor": [[0.77, -0.25, 0.24], [0.02, 0.19, -0.05], [-0.22, -0.12, 0.23]]}, {"site": "C2", "mean": -0.39, "tensor": [[-0.97, 0.25, -0.37], [0.07, -0.09, -0.03], [-0.19, 0.08, -0.11]]}, {"site": "C3", "mean": 2.02, "tensor": [[3.31, 0.08, -1.03], [0.24, 0.78, 0.76], [-0.55, 0.94, 1.96]]}, {"site": "C4", "mean": 0.17, "tensor": [[0.09, 0.19, -0.36], [-0.08, 0.11, -0.06], [0.19, -0.13, 0.3]]}, {"site": "C5", "mean": 0.31, "tensor": [[0.69, 0.18, -0.19], [-0.05, 0.03, -0.09], [0.14, -0.05, 0.2]]}, {"site": "C6", "mean": -0.47, "tensor": [[-1.05, -0.33, 0.41], [-0.06, -0.05, 0.18], [-0.22, 0.2, -0.31]]}, {"site": "O1", "mean": -1.93, "tensor": [[-2.62, 0.12, 1.16], [0.13, -1.63, -0.24], [0.85, -0.4, -1.55]]}, {"site": "O2", "mean": -1.45, "tensor": [[-1.7, -0.38, 0.16], [-0.37, -1.02, -0.24], [-0.05, -0.38, -1.64]]}, {"site": "N", "mean": -0.76, "tensor": [[-0.93, -0.09, -0.33], [0.02, -0.34, 0.09], [-0.17, -0.03, -1.0]]}, {"site": "H1", "mean": 0.15, "tensor": [[0.12, -0.04, 0.11], [-0.05, 0.16, 0.02], [0.08, 0.01, 0.18]]}, {"site": "H2", "mean": 0.13, "tensor": [[0.12, -0.05, 0.04], [-0.02, 0.15, -0.02], [0.05, -0.02, 0.13]]}, {"site": "H3", "mean": 0.15, "tensor": [[0.16, 0, 0], [0.02, 0.16, 0], [-0.02, -0.02, 0.13]]}], "infrared_active_frequencies_cm-1": [36, 53, 65, 71, 76, 83, 90, 97, 100, 109, 118, 121, 122, 136, 153, 154, 155, 163, 183, 198, 224, 234, 235, 251, 255, 294, 299, 306, 402, 408, 423, 434, 446, 454, 473, 524, 527, 538, 540, 541, 549, 657, 665, 670, 708, 742, 744, 748, 772, 773, 783, 794, 820, 847, 867, 867, 878, 879, 879, 977, 984, 986, 1022, 1028, 1032, 1038, 1038, 1044, 1077, 1137, 1144, 1145, 1166, 1187, 1194, 1278, 1290, 1297, 1315, 1317, 1331, 1340, 1348, 1354, 1369, 1371, 1395, 1405, 1414, 1485, 1503, 1508, 1571, 1571, 1577, 1606, 1610, 1612, 1619, 1624, 1630, 3191, 3191, 3191, 3197, 3215, 3215, 3231, 3231, 3231], "permittivity_that_each_adds": [0.02, 0.07, 0.04, 0.16, 0.09, 0.67, 0.69, 0.03, 0.04, 0.03, 0.11, 0.6, 0.05, 0.01, 0.02, 0.0, 0.19, 0.01, 0.01, 0.02, 0.1, 0.03, 0.02, 0.02, 0.0, 0.01, 0.0, 0.0, 0.07, 0.01, 0.0, 0.0, 0.01, 0.0, 0.0, 0.0, 0.0, 0.0, 0.0, 0.0, 0.0, 0.0, 0.0, 0.0, 0.01, 0.0, 0.0, 0.0, 0.0, 0.0, 0.02, 0.0, 0.0, 0.02, 0.0, 0.0, 0.0, 0.0, 0.0, 0.0, 0.0, 0.0, 0.0, 0.0, 0.0, 0.0, 0.0, 0.0, 0.0, 0.0, 0.0, 0.0, 0.0, 0.0, 0.0, 0.0, 0.0, 0.0, 0.0, 0.0, 0.02, 0.09, 0.0, 0.0, 0.0, 0.0, 0.0, 0.0, 0.0, 0.0, 0.0, 0.0, 0.0, 0.0, 0.01, 0.02, 0.0, 0.0, 0.0, 0.0, 0.01, 0.0, 0.0, 0.0, 0.0, 0.0, 0.0, 0.0, 0.0, 0.0], "other_optical_frequencies_cm-1": [36, 79, 91, 98, 126, 140, 198, 221, 305, 401, 408, 447, 543, 580, 650, 711, 744, 824, 851, 877, 986, 1015, 1035, 1077, 1137, 1169, 1298, 1335, 1337, 1415, 1487, 1573, 1607, 1632, 3190, 3197, 3231], "highest_polar_longitudinal_frequency_cm-1": 3231}, "structure": {"cell": {"a": 14.695, "b": 3.862, "c": 9.051}, "sites": [["Pb", "2a", 0, 0.3403, -0.0239], ["C", "4b", 0.0501, 0.1659, 0.3469], ["C", "4b", 0.0999, 1.03, 0.4644], ["C", "4b", 0.164, 0.6849, 0.8513], ["C", "4b", 0.181, 0.3622, 0.2344], ["C", "4b", 0.1933, 0.0681, 0.4646], ["C", "4b", 0.2358, 0.2419, 0.3492], ["O", "4b", 0.1196, 0.805, 0.9626], ["O", "4b", 0.1298, 0.501, 0.7532], ["N", "4b", 0.0912, 0.3227, 0.2318], ["H", "4b", 0.0676, 0.9009, 0.5565], ["H", "4b", 0.2108, 0.5017, 0.1426], ["H", "4b", 0.2332, -0.0284, 0.5559]], "relaxed_in": "r²SCAN+rVV10", "starting_structure": "a measured one from the Crystallography Open Database"}, "ground_state": {"method": "r²SCAN+rVV10", "program": "dft", "energy_above_hull_meV_per_atom": 209, "magnetic_order": "none"}, "notes_on_the_results": {"notes": ["Of the 3.40 that the ions add to the mean permittivity, 0.69 comes from the vibration at 90 cm⁻¹ (kinetic energy 59% O, 21% C and 16% Pb), 0.67 from that at 83 cm⁻¹ (48% Pb, 28% C and 20% O) and 0.60 from that at 121 cm⁻¹ (40% Pb, 30% C and 23% O). The lowest vibration that adds 0.1 or more is at 71 cm⁻¹ (48% Pb and 42% C), and adds 0.16. The polar vibrations' mean frequency, weighted by what each adds and taken over inverse squares, is 102 cm⁻¹. That leaves out those under 65 cm⁻¹, which together add only 0.09.", "The lowest optical vibration's kinetic energy is 49% C, 26% O and 20% Pb, and the highest one's 92% H.", "The lowest vibration at Γ, at 36 cm⁻¹, is too near zero to tell whether the crystal would distort.", "The remaining notes are on the crystal's structure and ground state.", "The crystal's relaxation moved far from the starting structure.", "Its volume ends 12% smaller and its cell's c ends 11% shorter than in the measured structure from which it began, which is beyond the usual error."]}, "run_times": {"this_property": ["r²SCAN+rVV10 finite-difference Γ-point phonons with their ground state (50 atoms, 36 k-points): 19 min on 16 vCPUs (Intel Xeon).", "r²SCAN DFPT permittivity and Born charges with their ground state (50 atoms, 36 k-points, further k-points of its own for the field's response): 92 s on 16 vCPUs (Intel Xeon).", "Together these used 5.4 vCPU-hours."]}}